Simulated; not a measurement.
{"formula": "MgIrZnSi", "space_group": "P-3m1", "property": "plasma frequency and Fermi velocity", "method": {"name": "r²SCAN", "program": "The DFT code and BoltzTraP2 26.3.1", "known_error": "In our tests on 28 metals, its plasma frequencies missed the measured ones by 13% in the median and were mostly too high, most of all in the magnets Fe and FeSn, at 1.7 and 2.6 times the measured."}, "notes": ["BoltzTraP2 interpolated the bands from 512 irreducible k-points. The sums over the Fermi surface are at 300 K, without spin–orbit coupling. The plasma frequency is Drude's, unscreened. All electrons are taken to have one mean free path λ, which isn't calculated. Correlations that make electrons heavier are left out."], "structure": {"cell": {"a": 4.108, "c": 8.527}, "sites": [["Mg", "2d", "1/3", "2/3", 0.089], ["Ir", "2d", "1/3", "2/3", 0.7426], ["Zn", "2d", "1/3", "2/3", 0.4305], ["Si", "2c", 0, 0, 0.2586]], "relaxed_in": "r²SCAN", "starting_structure": "a calculated one from the Open Quantum Materials Database"}, "values": {"plasma_frequency_eV": 5.4, "rms_fermi_velocity_1e5_m_per_s": 10.3, "resistivity_times_mean_free_path_1e-16_ohm_m2": 18.2, "lowest_plasma_frequency_eV": 0.89, "highest_plasma_frequency_eV": 6.58, "resistivity_times_mean_free_path_along_best_axis_1e-16_ohm_m2": 12.2, "resistivity_times_mean_free_path_along_worst_axis_1e-16_ohm_m2": 541}, "ground_state": {"method": "r²SCAN", "program": "dft", "energy_above_hull_meV_per_atom": 22, "magnetic_order": "none"}, "notes_on_the_results": {"notes": ["The plasma frequency is 6.58 eV in the ab plane and 0.89 along c, with a root mean square of 5.40. On their own k-mesh, these sums have 0.16 states per eV and atom at the Fermi level.", "The resistivity times λ is 12.2 × 10⁻¹⁶ Ω m² in the ab plane and 541 along c, with a harmonic mean of 18.2."]}, "run_times": {"this_property": ["r²SCAN single point with band energies (8 atoms, 450 k-points, bands at 84 k-points): 26 s on 4 vCPUs (Intel Xeon).", "r²SCAN single point with band energies, 4 runs (8 atoms, 450 k-points): from 6 s (bands at 198 k-points) to 9 s (bands at 320 k-points) on 16 vCPUs (AMD EPYC), summing to 28 s.", "BoltzTraP2, band interpolation and Boltzmann transport, 3 runs (8 atoms, 4 bands): from 7 s (84 irreducible k-points) to 7 s (512 irreducible k-points) on 4 vCPUs (AMD EPYC), summing to 21 s.", "Together these used 11 vCPU-minutes."]}}